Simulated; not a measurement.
{"formula": "Li4ZrF8", "space_group": "Pnma", "property": "orbital make-up of the electronic states", "method": {"name": "r²SCAN, with Löwdin's projections of the states", "program": "our DFT code", "known_error": "In our tests on 61 crystals, our DFT code and VASP agreed within 0.05 eV on a centre and 1 point on a share nine times in ten, but another choice of orbitals often changes a share by 10 to 60% of itself, and typically moves a centre by 0.1 eV, or by 0.3 for an early metal's d and 0.7 for a metal's p."}, "notes": ["Our DFT code projects the states on free atoms' orbitals, made orthogonal by Löwdin's method, and our own script averages over energy, so counts and shares are approximate.", "A shell's centre is the mean energy of the middle 80% of its filled states, over all its element's atoms, and its marks are the means around their 10% and 90% points. Its count includes its share of the bonds, so a formally empty shell has one too.", "What a shell has below the lowest energy that is counted, as in the 2s bands of N, O and F, is left out, so its count can be short.", "Energies are from the valence-band top, and states are counted down to −12 eV. A shell may have gaps between its marks, so its centre is a mean and needn't be a level. Weight in a distant band can pull a mark far out, and the centre too.", "The shares of the highest filled and the lowest empty state are means over any states that are degenerate with them. Those within 0.3 eV can differ, since a flatter band nearby can outweigh that state.", "The rest of the states lies in shells that aren't named, such as most elements' outer s, or in no orbital, as between the atoms. Most metals' empty p shells aren't projected on, so their neighbours' counts and shares take in part of that weight.", "The remaining notes are on the crystal's structure and ground state.", "The gap of a halide in r²SCAN is typically 25 to 35% too narrow, by our tests."], "structure": {"cell": {"a": 9.507, "b": 9.574, "c": 5.63}, "sites": [["Li", "8d", 0.1031, 0.0805, 0.1293], ["Li", "8d", 0.13, 0.058, 0.619], ["Zr", "4c", 0.3647, 0.25, 0.8712], ["F", "4c", 0.2101, 0.25, 0.1224], ["F", "4c", 0.2106, 0.25, 0.6209], ["F", "8d", 0.0203, 0.616, 0.1451], ["F", "8d", 0.0224, 0.6204, 0.6041], ["F", "8d", 0.2361, 0.5359, 0.3738]], "relaxed_in": "r²SCAN", "starting_structure": "a measured one from the Crystallography Open Database"}, "values": {"filled_shells": {"Zr 4d": {"electrons_per_atom": 1.5, "centre_eV": -2.83, "lower_mark_eV": -3.4, "upper_mark_eV": -1.6}, "F 2p": {"electrons_per_atom": 5.7, "centre_eV": -1.54, "lower_mark_eV": -3.1, "upper_mark_eV": -0.4}}, "shares_within_0.3_eV_of_the_valence_band_top_percent": {"F 2p": 99, "the rest": 1}, "shares_within_0.3_eV_of_the_conduction_band_bottom_percent": {"Zr 4d": 83, "F 2p": 14, "the rest": 4}, "shares_of_the_highest_filled_state_percent": {"F 2p": 100}, "shares_of_the_lowest_empty_state_percent": {"Zr 4d": 82, "F 2p": 12, "the rest": 6}}, "ground_state": {"method": "r²SCAN", "program": "our DFT code", "energy_above_hull_meV_per_atom": 0, "magnetic_order": "none"}, "run_times": {"this_property": ["Our DFT code, r²SCAN single point with density of states (52 atoms, 45 k-points, 360-point k-mesh for the density of states): 81 s on 16 vCPUs (AMD EPYC)."]}}